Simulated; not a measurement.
{"formula": "Y6P5Br", "space_group": "C2/m", "property": "plasma frequency and Fermi velocity", "method": {"name": "r²SCAN", "program": "The DFT code and BoltzTraP2 26.3.1", "known_error": "In our tests on 28 metals, its plasma frequencies missed the measured ones by 13% in the median and were mostly too high, most of all in the magnets Fe and FeSn, at 1.7 and 2.6 times the measured."}, "notes": ["BoltzTraP2 interpolated the bands from 595 irreducible k-points. The sums over the Fermi surface are at 300 K, without spin–orbit coupling. The plasma frequency is Drude's, unscreened. All electrons are taken to have one mean free path λ, which isn't calculated. Correlations that make electrons heavier are left out."], "structure": {"cell": {"a": 7, "b": 12.091, "c": 6.979, "beta": 109.51}, "sites": [["Y", "4i", 0.2333, 0, 0.761], ["Y", "8j", 0.2352, 0.1773, 0.2388], ["P", "2a", 0, 0, 0], ["P", "4g", 0, 0.3393, 0], ["P", "4h", 0, 0.1676, 0.5], ["Br", "2d", 0, 0.5, 0.5]], "relaxed_in": "r²SCAN", "starting_structure": "a calculated one from the Alexandria database"}, "values": {"plasma_frequency_eV": 3.85, "rms_fermi_velocity_1e5_m_per_s": 6.96, "resistivity_times_mean_free_path_1e-16_ohm_m2": 23.8, "lowest_plasma_frequency_eV": 3.64, "highest_plasma_frequency_eV": 4.03, "resistivity_times_mean_free_path_along_best_axis_1e-16_ohm_m2": 21.5, "resistivity_times_mean_free_path_along_worst_axis_1e-16_ohm_m2": 26.5}, "ground_state": {"method": "r²SCAN", "program": "dft", "energy_above_hull_meV_per_atom": 0, "magnetic_order": "none"}, "notes_on_the_results": {"notes": ["The plasma frequency is 4.03 eV along b, 3.86 at 3° from [10−1] and 3.64 at 4° from [101], with a root mean square of 3.85. On their own k-mesh, these sums have 0.27 states per eV and atom at the Fermi level.", "The resistivity times λ is 21.5 × 10⁻¹⁶ Ω m² along b, 24.0 at 9° from [10−1] and 26.5 at 9° from [101], with a harmonic mean of 23.8."]}, "run_times": {"this_property": ["r²SCAN single point with band energies, 5 runs (12 atoms, 192 k-points): from 12 s (bands at 214 k-points) to 36 s (bands at 595 k-points) on 16 vCPUs (Intel Xeon), summing to 1.9 min.", "BoltzTraP2, band interpolation and Boltzmann transport, 3 runs (12 atoms, 3 bands): from 4 s (88 irreducible k-points) to 5 s (595 irreducible k-points) on 4 vCPUs (AMD EPYC), summing to 14 s.", "Together these used 31 vCPU-minutes."]}}